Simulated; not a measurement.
{"formula": "Ca2Pt2ZnAl", "space_group": "Ibam", "property": "relaxed structure and formation energy", "method": {"name": "r²SCAN", "program": "our DFT code", "known_error": "On alloys and other crystals with few anions or none in our tests, it missed measured formation enthalpies by 0.05 eV per atom and volumes by 1.5% on average. Its competing phases and elements may have used any of our builds. Put on one zero, their energies agreed within 0.13 meV per atom in nine of ten, but about one magnetic run in fifty ended in another state."}, "notes": ["A learned potential took the relaxation's first steps, and DFT finished it. No distortion of lower symmetry was looked for, except any that an order of spins or orbitals brings, so the crystal may be unstable against one.", "The values with spin–orbit coupling rest on a further run, with no atom moved. All the others leave it out. In our tests on six compounds, our DFT code and VASP differed by 0.01 eV per atom on average in the coupling's effect on the formation energy.", "The hull is built from a list of measured and predicted phases of these elements, in the same method. Most of those were relaxed by a learned potential and then loosely by DFT, which in a few left the potential's cell as it was.", "In our tests the cohesive energies of 22 transition metals missed by 0.4 eV per atom on average, and a compound carries its elements' errors in proportion.", "The states at the Fermi level are averaged over about 0.1 eV.", "The formation energy is relative to fcc Ca, fcc Pt, hcp Zn and fcc Al.", "Our list of phases has no other structure of this formula, so none was compared."], "values": {"formation_energy_eV_per_atom": -0.919, "energy_above_hull_meV_per_atom": 29, "cohesive_energy_eV_per_atom": 4.35, "band_gap_eV": 0.0, "states_at_fermi_level_per_eV_per_atom": 0.42, "unenhanced_sommerfeld_coefficient_mJ_per_K2_per_mol_of_atoms": 1.0, "density_g_per_cm3": 7.51, "volume_Å3_per_atom": 20.74, "magnetic_order": "none", "formation_energy_with_spin_orbit_eV_per_atom": -0.898, "band_gap_with_spin_orbit_eV": 0.0, "states_at_fermi_level_with_spin_orbit_per_eV_per_atom": 0.4, "dimensions_of_bonding": 3, "is_polar": false, "nearest_neighbours_Å": {"Pt–Al": 2.5, "Pt–Zn": 2.59, "Ca–Pt": 3.11}, "neighbours": {"Ca": "5 Pt at 3.11 to 3.17 Å, 2 Zn at 3.20 Å, 2 Al at 3.24 Å and 4 Ca (2 at 3.66 and 2 at 3.67 Å)", "Pt": "2 Al at 2.50 Å, 2 Zn at 2.59 Å and 5 Ca at 3.11 to 3.17 Å", "Zn": "4 Pt at 2.59 Å, 2 Al at 2.98 Å, 2 Zn at 3.00 Å and 4 Ca at 3.20 Å [distorted cuboctahedron]", "Al": "4 Pt at 2.50 Å, 2 Zn at 2.98 Å, 2 Al at 3.00 Å and 4 Ca at 3.24 Å [distorted cuboctahedron]"}, "lowest_mixture_of_other_formulas": [{"formula": "CaPtAl", "space_group": "Pnma", "share_of_atoms": 0.5, "formation_energy_eV_per_atom": -1.034, "structure_is_from": "the Materials Project"}, {"formula": "CaPtZn", "space_group": "Pnma", "share_of_atoms": 0.5, "formation_energy_eV_per_atom": -0.862, "structure_is_by_analogy": true}], "energy_above_that_mixture_meV_per_atom": 29}, "structure": {"cell": {"a": 5.958, "b": 13.931, "c": 5.998}, "sites": [["Ca", "8j", 0.2424, 0.174, 0], ["Pt", "8j", 0.2371, 0.3979, 0], ["Zn", "4a", 0, 0, 0.25], ["Al", "4b", 0.5, 0, 0.25]], "relaxed_in": "r²SCAN", "before_relaxation": {"source": "a calculated one from the Alexandria database", "space_group": "Ibam", "cell": {"a": 5.973, "b": 14.07, "c": 6.033}, "sites": [["Ca", "8j", 0.2407, 0.174, 0], ["Pt", "8j", 0.2341, 0.3959, 0], ["Zn", "4a", 0, 0, 0.25], ["Al", "4b", 0.5, 0, 0.25]]}}, "notes_on_the_results": {"notes": ["No lower state came from starting with parallel spins."]}, "run_times": {"relaxation_and_ground_state": ["The learned potential PET-MAD, first guess at the structure, which DFT may not use (12 atoms): 13 s on 4 vCPUs (AMD EPYC).", "Our DFT code, r²SCAN single point, 4 runs (12 atoms): from 10 s (147 k-points, light settings) to 19 s (147 k-points, spin-polarised, light settings) on 4 vCPUs (AMD EPYC), summing to 56 s.", "Our DFT code, r²SCAN single point (12 atoms, 432 k-points): 16 s on 16 vCPUs (Intel Xeon).", "Our DFT code, r²SCAN relaxation, 2 runs (12 atoms, 5 steps): 9 s (147 k-points) and 14 s (432 k-points) on 16 vCPUs (AMD EPYC).", "Our DFT code, r²SCAN single point with band energies (12 atoms, 200 k-points, bands at 169 k-points): 24 s on 16 vCPUs (Intel Xeon).", "Our DFT code, r²SCAN single point with density of states (12 atoms, 75 k-points, 600-point k-mesh for the density of states): 8 s on 16 vCPUs (AMD EPYC).", "Our DFT code, r²SCAN+SOC single point with density of states (12 atoms, 75 k-points, 600-point k-mesh for the density of states): 39 s on 16 vCPUs (Intel Xeon).", "Together these used 34 vCPU-minutes."]}}